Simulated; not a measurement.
{"formula": "Gd2Te4SO14", "space_group": "P-1", "property": "magnetic ordering temperature, exchange couplings and magnons", "method": {"name": "r²SCAN fit to collinear orders' energies, with a classical Monte Carlo", "program": "The DFT code and UppASD 6.0.2", "known_error": "Our tests had too few crystals with such spins to give its error."}, "notes": ["These values belong to the calculated collinear order, which may well not be the real one, and another order would have others.", "The couplings are from the energies of collinear orders, with the relaxed crystal held. 13 runs were made, in cells of up to 84 atoms. The k-meshes have 12 to 20 points.", "The model leaves out anisotropy, which can hold a collinear order against a small gain.", "The Curie–Weiss temperature is much rougher than an ordering temperature, and can have the wrong sign where couplings compete.", "A coupling's neighbours are the number of such pairs that an atom of its first site has, on average.", "With the same couplings, quantum spins S would have mean-field and Curie–Weiss temperatures (S + 1)/S times as large as these classical ones.", "The model leaves out the spins' dipolar energy, which matters where they order at a few kelvin.", "An element's sites are numbered as they come in the structure.", "The values leave out spin–orbit coupling.", "The remaining notes are on the crystal's structure and ground state.", "The gap in r²SCAN is typically 20 to 30% too narrow, by our tests.", "r²SCAN can choose the wrong magnetic order, or give one to a crystal that really has none."], "caution": "Some of these results are doubtful; see the notes after them.", "values": {"curie_temperature_K": null, "mean_field_temperature_K": null, "curie_weiss_temperature_K": -0.79, "model_keeps_the_order": false, "magnon_bandwidth_meV": null, "mean_spins_with_what_they_induce_μB": {"Gd1": 7.0, "Gd2": 7.0}, "chief_couplings": [{"pair": "Gd1–Gd2", "distance_Å": 3.79, "neighbours": 1, "spins": "opposed", "J_meV": -0.19}, {"pair": "Gd1–Gd2", "distance_Å": 3.95, "neighbours": 1, "spins": "opposed", "J_meV": -0.04}, {"pair": "Gd1–Gd2", "distance_Å": 4.28, "neighbours": 1, "spins": "opposed", "J_meV": 0.02}, {"pair": "Gd1–Gd1", "distance_Å": 4.29, "neighbours": 1, "spins": "parallel", "J_meV": 0.03}, {"pair": "Gd2–Gd2", "distance_Å": 5.7, "neighbours": 1, "spins": "parallel", "J_meV": -0.03}]}, "structure": {"cell": {"a": 6.893, "b": 9.419, "c": 10.004, "alpha": 90.07, "beta": 72.78, "gamma": 88.22}, "sites": [["Gd", "2i", 0.1324, 0.197, 0.4189], ["Gd", "2i", 0.2594, 0.9761, 0.7198], ["Te", "2i", 0.1261, 0.2523, 0.0432], ["Te", "2i", 0.2599, 0.8933, 0.2153], ["Te", "2i", 0.4281, 0.6371, 0.8592], ["Te", "2i", 0.4432, 0.6951, 0.458], ["S", "2i", 0.0213, 0.4541, 0.7169], ["O", "2i", 0.0193, 0.9222, 0.3661], ["O", "2i", 0.0344, 0.3823, 0.5832], ["O", "2i", 0.0828, 0.1221, 0.1921], ["O", "2i", 0.0879, 0.4057, 0.2794], ["O", "2i", 0.09, 0.6293, 0.1621], ["O", "2i", 0.1822, 0.1157, 0.9045], ["O", "2i", 0.2197, 0.8051, 0.5629], ["O", "2i", 0.2304, 0.4791, 0.7228], ["O", "2i", 0.2254, 0.7804, 0.8864], ["O", "2i", 0.3671, 0.1631, 0.5599], ["O", "2i", 0.3895, 0.7317, 0.2813], ["O", "2i", 0.3987, 0.0238, 0.2913], ["O", "2i", 0.4207, 0.2543, 0.0451], ["O", "2i", 0.4453, 0.3137, 0.3258]], "relaxed_in": "r²SCAN", "starting_structure": "a measured one from the Crystallography Open Database"}, "ground_state": {"method": "r²SCAN", "program": "dft", "energy_above_hull_meV_per_atom": 0, "magnetic_order": "ferrimagnetic", "kind_of_order_is_decided_in_this_method": false}, "notes_on_the_results": {"notes": ["They are fitted to E = −Σ J e·e over pairs of unit vectors, so a positive J favours parallel spins. There are 7 couplings, out to 6.0 Å, which take in those of longer bonds. Of the couplings, 2 are too small to tell from none, and taken as none. The fit misses the energies by 0.01 meV per spin, where those energies span 0.24 meV per spin.", "All of one atom's couplings add up to: Gd1 +0.24, Gd2 +0.17 meV. In such a sum each counts as positive where it favours this order. In the model, parallel spins lie 0.21 meV per spin above this order, with the structure held.", "Cooled in UppASD, the model ends in a spiral or canted state, 0.04 meV per spin below this order. That gain is 28.0% of the cooled state's energy. In that state the Gd1–Gd2 pairs at 4.28 Å that are opposed in this order have a mean cosine of +1.00, and the Gd2–Gd2 pairs at 5.70 Å that are parallel in this order have a mean cosine of −1.00.", "In a classical Monte Carlo (UppASD) the cooled state orders at 0.21 K, against 1.1 K in mean field. Since that state isn't the collinear order that was calculated, neither of its temperatures is given as a value. In one direction its order has next to no stiffness, since its layers or chains are hardly coupled or since couplings cancel, and a lone layer or chain of such spins never quite orders. So the Monte Carlo's figure is only an estimate: the temperature at which the order spreads across the finite sample that was simulated, or across one of its layers. Whether and where the real crystal orders would depend on its anisotropy and on quantum fluctuations, which are left out.", "The remaining notes are on the crystal's structure and ground state.", "The magnetic order is undecided, since the lowest states are too close to rank with confidence. Its opposed Gd moments are equal, as in an antiferromagnet, and it counts as ferrimagnetic only because no symmetry relates their sites."]}, "run_times": {"this_property": ["r²SCAN single point, 13 runs (spin-polarised): from 13 s (42 atoms, 20 k-points) to 38 s (84 atoms, 12 k-points) on 16 vCPUs (AMD EPYC), summing to 5.8 min.", "UppASD, classical Heisenberg Monte Carlo temperature scan with the model's ground state (4 spins and 8 couplings per cell, supercells of some thousands of spins): 55 s on 16 vCPUs (AMD EPYC).", "Together these used 1.8 vCPU-hours."]}}